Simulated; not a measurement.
{"reaction": "SiHMe(OEt)2 → SiH2Me(OEt) + MeCHO", "what": "β-Hydride elimination from OEt in diethoxy(methyl)silane (DEMS), in the gas", "ligands": {"Me": "methyl", "OEt": "ethoxo"}, "about": "Each species is calculated as one uncharged molecule in vacuum, in its lowest form found, whatever its form in a real solid, liquid or vapour. Molecules are chosen to fill series, and some have never been made.", "method": {"program": "Our DFT code, in Gaussian basis sets, with all electrons and scalar relativity (X2C).", "structures": "Shapes, conformers and spins were searched with the learned potential OrbMol-v2. The lowest few of each spin were then relaxed in PBE0-D3(BJ), which also gave the harmonic vibrations. That used x2c-TZVPPall on C and H, and the energies' basis on other atoms.", "energies": "Single points on those structures, each with a search for lower electronic states, in x2c-TZVPPall (quadruple zeta from K on) with added diffuse functions, and with no counterpoise correction. Open shells are unrestricted, and so is a singlet where that lowers it. Each species has the spin that is lowest in ωB97M-V, which is the main method. ωB97M(2) is a double hybrid.", "CCSD(T)": "On restricted Hartree–Fock orbitals, in x2c-TZVPPall, plus MP2's change on going to x2c-QZVPPall with added diffuse functions. Hf to Hg instead have cc-pwCVTZ-PP and cc-pwCVQZ-PP, with core potentials. The valence is correlated, with any shells just under it, and the rest is frozen. It isn't extrapolated to a complete basis.", "ωB97M-V in PySCF": "A repeat in a second code, PySCF, on the same structures, in def2-TZVPPD, which has core potentials beyond Kr and otherwise no relativity.", "thermal_terms": "An ideal gas at 1 bar, of rigid rotors with PBE0-D3(BJ)'s unscaled harmonic vibrations. The entropy of modes under about 100 cm⁻¹ is damped by Grimme's formula. Only one conformer counts, so entropies and free energies of floppy molecules are rough. All the methods share these terms, and the spin–orbit shift.", "charges_and_bond_orders": "Intrinsic charges and spin populations come from our DFT code's own form of intrinsic atomic orbitals, and bond orders are Wiberg–Mayer indices in similar orbitals.", "spin_orbit_coupling": "Only degenerate radicals' first-order lowering is counted, from their PBE0 orbitals, or for a free atom from our DFT code's built-in PBE atom."}, "check_against_measurements": "This kind of step is unchecked, as the check had no such case. On 16 measured enthalpies of reductive elimination (of H2, CH4, SiH4 or a halogen, mostly from groups 13 and 14), ωB97M-V is off by a mean of 11 kJ/mol (3.7%), and passes the marks that were set beforehand.", "check_of_the_search": "Of 139 random reactions that were searched again, with 2.5 times the effort and other random starts, 0 of 263 species and 2 of 32 saddles came out over 4 kJ/mol lower. The largest fall in a barrier was 41 kJ/mol (13%). The reaction enthalpies moved by a mean of 0.1 kJ/mol (0.04%). That leaves out 1 whose repeat hadn't ended.", "products_less_reactants": {"enthalpy_at_298_K_kJ_per_mol": {"ωB97M-V": 178.7, "PBE0-D3(BJ)": 179.4, "r²SCAN-D4": 178.0, "ωB97M(2)": 176.2, "CCSD(T)": 179.5, "ωB97M-V in PySCF": 179.7}, "agreement": "The 6 values agree on its sign. They span 4 kJ/mol, or 2% of ωB97M-V's.", "its_parts_kJ_per_mol": {"ωB97M-V electronic energy": 197.7, "spin–orbit shift": 0.0, "PBE0-D3(BJ) zero-point energy": -21.5, "heating to 298 K": 2.4}, "PBE0-D3(BJ)_entropy_at_298_K_J_per_mol_K": 173, "ωB97M-V_Gibbs_energy_at_1_bar_kJ_per_mol": {"298 K": 127, "500 K": 91, "700 K": 55}, "D3(BJ)_dispersion's_part_of_PBE0's_value_kJ_per_mol": 12.6}, "barrier": {"path": "One step, in the reactant's spin, in which a hydrogen moves from the ligand's β carbon to the centre, through a four-membered ring. No other mechanism was searched, and one may be faster.", "search": "It's the lowest found in 32 tries with the learned potential OrbMol-v2, refined in PBE0-D3(BJ). Only the potential's own saddle, which lies close by, was followed downhill to both sides.", "check_against_measurements": "This reaction counts as unchecked, as the check had too few cases like it. A check on 9 measured activation energies (of β-hydride elimination from alkyls of B, Al and Ga, and of the decay of SiH4, Si2H6 and GeH4) missed its marks, as only 5 gave a saddle in PBE0. With ωB97M-V added for such saddles, 9 of the same cases give one, and ωB97M-V is off by a mean of 10 kJ/mol (6.3%), and most on Si2H6, whose saddle lies under its products. Its changes between like molecules are 83% off, and too few are clear for a verdict.", "from_the_separate_reactants_to_the_saddle_without_tunnelling": {"enthalpy_at_298_K_kJ_per_mol": {"ωB97M-V": 276.6, "PBE0-D3(BJ)": 264.1, "r²SCAN-D4": 258.6, "ωB97M(2)": 279.6, "CCSD(T)": 285.0, "ωB97M-V in PySCF": 277.4}, "agreement": "The 6 values agree on its sign. They span 26 kJ/mol, or 10% of ωB97M-V's.", "its_parts_kJ_per_mol": {"ωB97M-V electronic energy": 291.9, "spin–orbit shift": 0.0, "PBE0-D3(BJ) zero-point energy": -14.1, "heating to 298 K": -1.2}, "PBE0-D3(BJ)_entropy_at_298_K_J_per_mol_K": -11, "ωB97M-V_Gibbs_energy_at_1_bar_kJ_per_mol": {"298 K": 280, "500 K": 282, "700 K": 283}, "D3(BJ)_dispersion's_part_of_PBE0's_value_kJ_per_mol": 0.9}, "saddle_in_PBE0-D3(BJ)": {"imaginary_wavenumber_cm⁻¹": 452, "breaking": [{"bond": "C–H", "length_Å": 1.477, "order": 0.36}, {"bond": "Si–O", "length_Å": 2.113, "order": 0.24}], "forming": [{"bond": "Si–H", "length_Å": 1.604, "order": 0.45}], "moving_hydrogen's_intrinsic_charge_e": -0.09, "centre's_intrinsic_charge_e": 1.23, "atoms_Å": "Si 0.000 0.000 0.000; H 1.177 0.719 -0.528; C -0.815 0.107 1.661; H -0.154 0.624 2.357; H -1.767 0.628 1.584; H -0.980 -0.893 2.066; C -2.027 1.829 -2.839; C -1.061 0.771 -2.362; O -1.229 0.555 -0.981; H -1.843 2.775 -2.327; H -1.920 1.990 -3.913; H -3.055 1.525 -2.635; H -0.028 1.081 -2.577; H -1.234 -0.167 -2.903; C 2.021 -2.566 -0.844; C 1.130 -2.011 0.233; O 1.543 -1.062 0.979; H 1.478 -3.214 -1.533; H 2.793 -3.158 -0.342; H 2.513 -1.759 -1.384; H 0.428 -2.751 0.659; H 0.067 -1.471 -0.637"}}, "rates": {"method": "Transition-state theory for this one path, with no tunnelling or recrossing. It's capped where the step or its reverse would outrun the collisions of hard spheres 5 Å across. It's the forward rate alone, in the high-pressure limit, so a small molecule at a reactor's pressure can be far slower, and a surface far faster. The rates aren't checked against measurements, and an error of 10 kJ/mol changes one 8-fold at 300 °C. The methods share their entropies, whose error can be tenfold too, and isn't in the spread.", "200 °C": {"log10_of_the_rate_per_s": {"ωB97M-V": -18.1, "PBE0-D3(BJ)": -16.7, "r²SCAN-D4": -16.1, "ωB97M(2)": -18.4, "CCSD(T)": -19.0}, "spread_across_methods_in_powers_of_ten": 2.9, "in_ωB97M-V": {"set_by": "the saddle", "ΔH_kJ_per_mol": 276, "log10_of_the_prefactor_of_exp(−ΔH/RT)_per_s": 12.4}}, "300 °C": {"log10_of_the_rate_per_s": {"ωB97M-V": -12.6, "PBE0-D3(BJ)": -11.5, "r²SCAN-D4": -11.0, "ωB97M(2)": -12.9, "CCSD(T)": -13.4}, "spread_across_methods_in_powers_of_ten": 2.4, "in_ωB97M-V": {"set_by": "the saddle", "ΔH_kJ_per_mol": 276, "log10_of_the_prefactor_of_exp(−ΔH/RT)_per_s": 12.5}}, "400 °C": {"log10_of_the_rate_per_s": {"ωB97M-V": -8.8, "PBE0-D3(BJ)": -7.8, "r²SCAN-D4": -7.4, "ωB97M(2)": -9.0, "CCSD(T)": -9.4}, "spread_across_methods_in_powers_of_ten": 2.1, "in_ωB97M-V": {"set_by": "the saddle", "ΔH_kJ_per_mol": 276, "log10_of_the_prefactor_of_exp(−ΔH/RT)_per_s": 12.6}}}, "species": [{"species": "SiHMe(OEt)2", "name": "diethoxy(methyl)silane (DEMS)", "formula": "C5H14O2Si", "spin": "singlet", "starts_relaxed": {"by the learned potential": 32, "by DFT, until clearly higher": 3}, "in_PBE0-D3(BJ)": {"bonds_to_the_centre": [{"ligand": "H", "count": 1, "distances_Å": {"Si–H": 1.483}, "bond_order": 0.88, "relaxed_force_constant_N_per_m": 283, "ligand's_intrinsic_charge_e": -0.18}, {"ligand": "Me", "count": 1, "distances_Å": {"Si–C": 1.854}, "bond_order": 0.87, "relaxed_force_constant_N_per_m": 303, "ligand's_intrinsic_charge_e": -0.3}, {"ligand": "OEt", "count": 2, "distances_Å": {"Si–O": 1.643}, "bond_order": 0.77, "relaxed_force_constant_N_per_m": 458, "ligand's_intrinsic_charge_e": -0.46}], "angles_degrees": {"C–Si–H": [113], "C–Si–O": [106, 113], "H–Si–O": [103, 110], "O–Si–O": [112]}, "centre's_charge_e": {"intrinsic": 1.4, "Bader": 3.04}, "dipole_moment_D": 1.0, "highest_filled_level_eV": -7.96, "orbital_gap_eV": 7.8, "zero_point_energy_kJ_per_mol": 493.8, "entropy_at_298_K_J_per_mol_K": 449, "strongest_harmonic_infrared_bands_[cm⁻¹,km/mol]": [[887, 146], [898, 170], [1147, 297], [1159, 141], [2222, 143]], "atoms_Å": "Si 0.000 0.000 0.000; H 0.789 1.248 0.144; C -1.074 -0.366 1.466; H -1.750 0.471 1.650; H -1.687 -1.254 1.299; H -0.472 -0.524 2.362; C -1.792 0.534 -3.500; C -0.605 0.524 -2.570; O -1.027 0.142 -1.274; H -2.551 1.233 -3.147; H -1.486 0.833 -4.505; H -2.243 -0.458 -3.557; H -0.143 1.518 -2.530; H 0.157 -0.174 -2.935; C 0.502 -3.017 -1.652; C 0.914 -2.543 -0.276; O 1.145 -1.149 -0.242; H 0.388 -4.103 -1.660; H 1.259 -2.746 -2.390; H -0.448 -2.570 -1.950; H 1.846 -3.027 0.027; H 0.153 -2.823 0.463"}}, {"species": "SiH2Me(OEt)", "name": "ethoxy(methyl)silane", "formula": "C3H10OSi", "spin": "singlet", "starts_relaxed": {"by the learned potential": 32, "by DFT, until clearly higher": 3}, "in_PBE0-D3(BJ)": {"bonds_to_the_centre": [{"ligand": "H", "count": 2, "distances_Å": {"Si–H": 1.492}, "bond_order": 0.9, "relaxed_force_constant_N_per_m": 271, "ligand's_intrinsic_charge_e": -0.17}, {"ligand": "Me", "count": 1, "distances_Å": {"Si–C": 1.855}, "bond_order": 0.93, "relaxed_force_constant_N_per_m": 304, "ligand's_intrinsic_charge_e": -0.28}, {"ligand": "OEt", "count": 1, "distances_Å": {"Si–O": 1.646}, "bond_order": 0.78, "relaxed_force_constant_N_per_m": 460, "ligand's_intrinsic_charge_e": -0.45}], "angles_degrees": {"C–Si–H": [111], "C–Si–O": [108], "H–Si–H": [107], "H–Si–O": [110]}, "centre's_charge_e": {"intrinsic": 1.08, "Bader": 2.9}, "dipole_moment_D": 0.28, "highest_filled_level_eV": -7.91, "orbital_gap_eV": 7.81, "zero_point_energy_kJ_per_mol": 326.6, "entropy_at_298_K_J_per_mol_K": 360, "strongest_harmonic_infrared_bands_[cm⁻¹,km/mol]": [[924, 207], [981, 237], [1153, 277], [2174, 175], [2183, 112]], "atoms_Å": "Si 0.000 0.000 0.000; H -1.195 0.829 -0.334; H 0.358 -0.774 -1.225; C 1.415 1.057 0.567; H 1.141 1.623 1.459; H 1.697 1.766 -0.214; H 2.285 0.443 0.803; C -1.490 -2.788 2.394; C -1.408 -1.990 1.118; O -0.368 -1.038 1.224; H -0.549 -3.308 2.581; H -1.692 -2.132 3.242; H -2.289 -3.529 2.330; H -1.218 -2.655 0.266; H -2.361 -1.480 0.927"}}, {"species": "MeCHO", "name": "acetaldehyde", "formula": "C2H4O", "smiles": "CC=O", "spin": "singlet"}], "run_times": ["search over shapes, conformers and spins, with the learned potential OrbMol-v2, 3 runs (7 to 22 atoms): 18 to 78 s each on 4 vCPUs (AMD EPYC).", "PBE0-D3(BJ) relaxations and vibrations, in our DFT code (22 atoms): 119 s on 8 vCPUs (AMD EPYC).", "single points in four functionals, with PBE0's charges and bond orders, in our DFT code, 2 runs (22 atoms): 76 to 98 s each on 8 vCPUs (AMD EPYC).", "PBE0-D3(BJ) relaxations and vibrations, in our DFT code, 2 runs (7 to 15 atoms): 23 to 103 s each on 4 vCPUs (AMD EPYC).", "single points in four functionals, with PBE0's charges and bond orders, in our DFT code, 2 runs (7 to 15 atoms): 18 to 86 s each on 4 vCPUs (AMD EPYC).", "CCSD(T) in a triple-zeta basis, and MP2 in a quadruple-zeta one, in our DFT code, 2 runs (22 atoms): 186 to 206 s each on 32 vCPUs (AMD EPYC).", "CCSD(T) in a triple-zeta basis, and MP2 in a quadruple-zeta one, in our DFT code (15 atoms): 41 s on 16 vCPUs (AMD EPYC).", "CCSD(T) in a triple-zeta basis, and MP2 in a quadruple-zeta one, in our DFT code (7 atoms): 10 s on 4 vCPUs (AMD EPYC).", "search for the saddle point, with the learned potential OrbMol-v2 (22 atoms): 488 s on 4 vCPUs (AMD EPYC).", "PBE0-D3(BJ) saddle search and vibrations, in our DFT code (22 atoms): 84 s on 8 vCPUs (AMD EPYC)."]}